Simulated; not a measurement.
{"formula": "ScHfCu2", "space_group": "Fm-3m", "property": "Bader charges", "method": {"name": "r²SCAN, with Bader's analysis of the density", "program": "our DFT code", "known_error": "In our tests on over 100 crystals, our DFT code's and VASP's mean charges of an element differed by 0.01 e in the median, and by about 0.3 e at most, in perchlorates, where our DFT code's match a calculation with all the electrons."}, "notes": ["A Bader charge is not an oxidation state: in a salt it's usually smaller, and in an alloy it also counts how the atoms share the space.", "Our own script averages the atoms' charges, and gives any maximum of the density on a bond between two like atoms of a non-metal or metalloid to those atoms.", "Electrons between the atoms, as in an electride, count as an atom's unless the density has a maximum there.", "The values leave out spin–orbit coupling."], "structure": {"cell": {"a": 6.454}, "sites": [["Sc", "4a", 0, 0, 0], ["Hf", "4b", 0.5, 0.5, 0.5], ["Cu", "8c", 0.25, 0.25, 0.25]], "relaxed_in": "r²SCAN", "starting_structure": "a calculated one from the Alexandria database"}, "values": {"mean_charges_e": {"Sc": 1.54, "Hf": 1.31, "Cu": -1.43}, "mean_basin_volumes_Å3": {"Sc": 10.9, "Hf": 16.1, "Cu": 20.1}}, "ground_state": {"method": "r²SCAN", "program": "our DFT code", "energy_above_hull_meV_per_atom": 61, "magnetic_order": "none"}, "run_times": {"this_property": ["Our DFT code, r²SCAN single point with Bader charges (4 atoms, 15×15×15 k-mesh): 13 s on 4 vCPUs (AMD EPYC)."]}}